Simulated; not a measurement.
{"material": "amorphous SiO₂/largely crystalline HfO₂ with an oxide layer of 50% Gd and 50% P", "family": "dipole layers between amorphous silica and largely crystalline hafnia", "design": {"dopant": "P", "codopant": "Gd", "share": 50}, "added_cations_1e14_per_cm2": {"Gd": 3.63, "P": 3.63}, "method": "Learned potentials made this structure. NEP89 quenched the two films, and PET-MAD relaxed them, and then, with every mass set to 25 u, melted the middle of the stack at 5000 K, held it at 3200 K for 4.5 ps, cooled it to 1400 K in 9 ps and then to 100 K, and relaxed it. r²SCAN in VASP at 420 eV (PAW, Γ point, dipole correction) then relaxed it for up to 12 steps, towards 0.12 eV/Å. Atoms tagged 0 stayed where the potentials put them, and those tagged 2 moved as one body. A threshold shift is the vacuum step of a blank, which is the same stack with a layer of HfO₂, less this stack's. The learned potential is poor for open 4f shells, so it melted Y in place of Gd, and only the DFT relaxation tells the two apart. There Gd is trivalent, with its 4f electrons held in the core, so their levels are left out of the gap. In trials with P alone, no chain of bonds joined the silica to the hafnia in 3 of 16 cells. The shift of such a cell is that of two separate faces with the oxide between them, and not of a bonded gate stack. Our DFT code has no PAW file of Eu, Gd or Yb with 4f in the core, so VASP calculated these cells. The undoped ones are our DFT code's.", "check_against_measurements": "This method missed its check: for six elements, differences between mean shifts were 0.32 V off, where 0.25 was allowed and predicting no change gives 0.44. That supports a large change's direction, and not its size. The other quantities are unchecked. Measured with Gd alone, in other stacks: about −0.35 V from a cap of unknown dose, though +0.11 V without the gate's silicon overlayer (Caraveo-Frescas et al., Applied Physics Letters, 2012). No measured shift was compared for P.", "limits": "There is no silicon channel, gate metal or fixed charge, and the layer was put at the interface by hand. The potentials have no explicit long-range electrostatics. PET-MAD's energies favour large dipoles more than r²SCAN's do, so it probably exaggerates differences between layers. The slab's free faces can set its gap. The melt's height is fixed by an assumed volume for each oxide, which the added thickness mostly repeats.", "note": "This is one small glass. Its step scatters from glass to glass by 0.6 to 1.2 V, depending on the layer, so only the mean of many is a prediction. A state's shares are of its weight inside VASP's PAW spheres, and another division would give other shares.", "zero_of_the_shifts": "The blank only adds HfO₂ to HfO₂, which should shift nothing, yet its vacuum step lies 0.26 ± 0.05 V from that of the stack with no layer, for an unknown cause. So the zero of these shifts is unsure by about that much, and those from the blank were mostly more negative than the measured ones.", "threshold_shift_of_all_cells_V": {"mean": -0.364, "standard_error": 0.089, "cells": 127, "mean_from_the_stack_with_no_layer": -0.092}, "r2SCAN": {"vacuum_step_hafnia_less_silica_eV": -2.283, "slab_gap_eV": 3.767, "highest_filled_state_shares": {"O": 0.9, "Si": 0.0, "Hf": 0.0, "P": 0.0, "Gd": 0.1}, "lowest_empty_state_shares": {"O": 0.15, "Si": 0.0, "Hf": 0.85, "P": 0.0, "Gd": 0.0}, "threshold_shift_V": 0.739, "largest_force_left_eV_per_angstrom": 0.383, "dopants": {"Gd": {"effective_coordination_number": 5.01, "oxygen_bond_angstrom": 2.26, "share_of_its_oxygens_on_Si": 0.2, "share_of_its_oxygens_on_Hf": 0.55}, "P": {"effective_coordination_number": 3.94, "oxygen_bond_angstrom": 1.536, "share_of_its_oxygens_on_Si": 0.25, "share_of_its_oxygens_on_Hf": 0.44}}, "Si_O_Si_bridges": 44, "oxygens_on_one_Si": 8, "O_O_bonds": 0}, "structure_from_the_learned_potentials": {"cell_angstrom": [10.5, 10.5, 30.0], "elements": "O Si Si Si O O O Si O O O O O O O Si O O Si Si O O Si O O Si O O Si O Si O Si O Si O O O Si O O O O O Si Si O O O Si O O O O Si O O Si O O O O O Si O Si O Si Si Si O O O O O Hf O Hf O O Hf Hf Hf Hf Hf O O O Hf O O O O Hf O Hf O O O O O O O O O O O O O Hf O Hf Hf O Hf Hf O O O O Hf Hf O O O Hf O O Hf O Hf Hf Hf O O O Hf O O O O Hf O O P O O O Gd O O Gd O O O P Gd P O O P O O O O O O Gd", "tags": "111010100110101011000100100011101000011111101111011010101000010100111010111121111111212121222221221212221222122122211111211122211122221122122121111111111111111111111111", "positions_angstrom": [[10.185, 6.656, 14.457], [6.96, 9.555, 10.52], [2.058, 8.303, 11.698], [6.634, 8.382, 7.565], [4.874, 0.702, 12.632], [3.826, 2.789, 8.88], [6.714, 0.61, 10.694], [9.465, 2.589, 8.333], [0.504, 2.255, 7.869], [5.001, 6.772, 14.089], [0.966, 8.242, 10.511], [0.215, 10.23, 7.827], [6.057, 8.571, 11.483], [9.564, 5.928, 6.146], [2.803, 9.712, 11.809], [0.152, 10.073, 6.191], [0.742, 3.426, 11.248], [10.301, 5.86, 10.736], [8.408, 1.641, 5.896], [4.251, 2.934, 7.341], [5.741, 6.997, 7.567], [3.047, 1.829, 11.21], [5.97, 5.375, 7.488], [7.142, 5.053, 6.424], [8.384, 8.929, 11.17], [5.689, 0.572, 6.158], [8.088, 7.968, 7.022], [10.138, 7.206, 8.456], [0.126, 1.958, 10.934], [2.023, 6.186, 9.329], [7.449, 7.664, 11.689], [8.391, 1.663, 7.531], [3.909, 2.984, 10.477], [6.766, 9.087, 9.008], [2.854, 0.858, 6.204], [1.548, 0.157, 5.532], [4.211, 0.313, 5.488], [1.04, 0.931, 10.051], [0.572, 6.862, 9.71], [9.255, 4.313, 12.731], [7.448, 6.611, 10.431], [6.687, 4.727, 14.373], [3.306, 4.433, 10.857], [4.683, 4.481, 7.041], [6.184, 5.914, 13.423], [3.307, 0.67, 12.299], [5.853, 5.301, 11.885], [9.352, 2.254, 9.941], [3.076, 2.492, 6.279], [0.014, 4.738, 11.893], [3.046, 7.045, 11.573], [6.43, 4.784, 8.924], [7.478, 6.946, 13.11], [9.149, 4.119, 7.937], [6.133, 5.672, 10.308], [2.651, 0.53, 7.814], [4.719, 6.336, 9.802], [9.586, 7.378, 6.923], [9.504, 0.503, 5.498], [8.792, 3.213, 5.498], [6.974, 1.133, 5.308], [5.41, 2.774, 11.043], [6.045, 9.573, 6.653], [6.088, 1.542, 11.879], [5.433, 1.809, 7.195], [8.686, 4.574, 6.443], [10.459, 1.24, 12.419], [0.805, 1.241, 13.811], [3.269, 5.977, 10.372], [1.196, 0.878, 8.448], [7.18, 1.95, 12.93], [10.424, 8.464, 6.026], [8.408, 2.938, 21.079], [1.467, 2.57, 16.84], [1.509, 2.463, 20.965], [8.186, 6.77, 19.201], [10.134, 1.316, 22.877], [2.882, 3.985, 20.597], [4.921, 7.964, 20.997], [1.349, 6.505, 17.74], [4.837, 1.528, 19.085], [10.287, 3.67, 20.554], [10.039, 9.276, 20.565], [6.585, 9.318, 20.496], [6.634, 5.095, 24.266], [1.231, 4.222, 19.049], [4.886, 9.047, 24.63], [4.843, 2.936, 20.919], [4.886, 7.679, 23.16], [3.135, 0.432, 19.001], [3.13, 3.845, 22.68], [6.634, 6.563, 22.871], [10.138, 3.845, 22.683], [10.134, 5.094, 24.268], [3.132, 1.316, 22.874], [10.292, 6.713, 16.494], [4.881, 3.798, 24.63], [1.387, 9.044, 24.632], [6.248, 0.04, 18.319], [10.133, 6.564, 22.875], [4.991, 0.089, 20.632], [1.386, 3.797, 24.642], [1.383, 0.987, 24.692], [8.384, 0.99, 24.691], [1.108, 10.423, 20.215], [8.38, 6.242, 24.689], [6.641, 3.843, 22.682], [4.885, 0.988, 24.684], [3.326, 5.662, 19.611], [4.885, 2.429, 23.159], [6.642, 9.092, 22.677], [1.487, 1.591, 18.814], [1.383, 7.679, 23.157], [1.383, 6.24, 24.689], [8.385, 7.681, 23.158], [0.989, 6.388, 19.736], [4.317, 6.306, 17.178], [10.025, 7.861, 19.144], [1.318, 5.127, 21.293], [1.426, 7.959, 20.998], [10.134, 10.341, 24.263], [3.085, 9.461, 20.445], [10.062, 2.174, 19.146], [8.601, 6.335, 17.319], [3.136, 6.565, 22.875], [6.636, 10.344, 24.262], [10.136, 9.093, 22.676], [8.252, 7.932, 21.044], [6.682, 3.774, 20.55], [9.527, 5.439, 19.973], [1.383, 2.432, 23.166], [8.386, 2.433, 23.164], [3.133, 10.34, 24.261], [8.389, 3.799, 24.641], [2.224, 9.378, 15.979], [1.19, 5.442, 12.89], [3.133, 5.093, 24.266], [6.638, 1.315, 22.872], [6.585, 8.029, 18.923], [4.886, 6.241, 24.692], [8.388, 9.047, 24.633], [4.78, 6.954, 19.036], [3.133, 9.092, 22.675], [3.383, 8.324, 18.906], [0.276, 3.123, 16.045], [0.558, 0.227, 17.441], [8.398, 10.334, 20.002], [2.379, 1.055, 13.586], [3.993, 7.829, 15.597], [0.478, 2.71, 14.522], [3.326, 2.946, 18.788], [2.626, 4.763, 17.376], [5.352, 9.549, 16.101], [6.69, 2.574, 18.972], [9.357, 2.678, 16.368], [0.817, 9.841, 16.201], [8.122, 3.268, 14.2], [5.88, 0.3, 16.758], [0.298, 0.164, 14.922], [1.303, 7.999, 13.143], [1.093, 6.629, 13.877], [4.834, 1.419, 16.968], [6.523, 5.544, 19.706], [7.202, 0.861, 16.217], [0.448, 4.636, 16.116], [10.294, 8.707, 16.31], [2.116, 6.532, 15.003], [8.336, 1.277, 18.165]]}, "structure_after_r2SCAN": {"cell_angstrom": [10.5, 10.5, 30.0], "elements": "O Si Si Si O O O Si O O O O O O O Si O O Si Si O O Si O O Si O O Si O Si O Si O Si O O O Si O O O O O Si Si O O O Si O O O O Si O O Si O O O O O Si O Si O Si Si Si O O O O O Hf O Hf O O Hf Hf Hf Hf Hf O O O Hf O O O O Hf O Hf O O O O O O O O O O O O O Hf O Hf Hf O Hf Hf O O O O Hf Hf O O O Hf O O Hf O Hf Hf Hf O O O Hf O O O O Hf O O P O O O Gd O O Gd O O O P Gd P O O P O O O O O O Gd", "tags": "111010100110101011000100100011101000011111101111011010101000010100111010111121111111212121222221221212221222122122211111211122211122221122122121111111111111111111111111", "positions_angstrom": [[10.138, 6.684, 14.399], [6.939, 9.571, 10.513], [2.046, 8.326, 11.676], [6.634, 8.382, 7.565], [4.845, 0.729, 12.617], [3.826, 2.789, 8.88], [6.668, 0.623, 10.666], [9.465, 2.589, 8.333], [0.504, 2.255, 7.869], [4.912, 6.776, 13.999], [0.958, 8.268, 10.488], [0.215, 10.23, 7.827], [6.021, 8.59, 11.472], [9.564, 5.928, 6.146], [2.763, 9.742, 11.837], [0.152, 10.073, 6.191], [0.739, 3.424, 11.241], [10.326, 5.869, 10.715], [8.408, 1.641, 5.896], [4.251, 2.934, 7.341], [5.741, 6.997, 7.567], [3.02, 1.854, 11.192], [5.97, 5.375, 7.488], [7.142, 5.053, 6.424], [8.349, 8.96, 11.201], [5.689, 0.572, 6.158], [8.088, 7.968, 7.022], [10.138, 7.206, 8.456], [0.111, 1.962, 10.92], [2.036, 6.218, 9.297], [7.414, 7.691, 11.703], [8.391, 1.663, 7.531], [3.892, 3.007, 10.469], [6.766, 9.087, 9.008], [2.854, 0.858, 6.204], [1.548, 0.157, 5.532], [4.211, 0.313, 5.488], [1.026, 0.928, 10.05], [0.584, 6.878, 9.693], [9.217, 4.342, 12.677], [7.446, 6.627, 10.449], [6.618, 4.736, 14.361], [3.295, 4.46, 10.833], [4.683, 4.481, 7.041], [6.133, 5.92, 13.398], [3.278, 0.708, 12.289], [5.848, 5.293, 11.866], [9.337, 2.262, 9.938], [3.076, 2.492, 6.279], [0.002, 4.741, 11.862], [3.037, 7.074, 11.541], [6.43, 4.784, 8.924], [7.416, 6.974, 13.128], [9.149, 4.119, 7.937], [6.141, 5.68, 10.298], [2.651, 0.53, 7.814], [4.731, 6.354, 9.794], [9.586, 7.378, 6.923], [9.504, 0.503, 5.498], [8.792, 3.213, 5.498], [6.974, 1.133, 5.308], [5.388, 2.799, 11.04], [6.045, 9.573, 6.653], [6.061, 1.554, 11.853], [5.433, 1.809, 7.195], [8.686, 4.574, 6.443], [10.423, 1.252, 12.404], [0.778, 1.286, 13.778], [3.274, 6.002, 10.345], [1.196, 0.878, 8.448], [7.161, 1.937, 12.907], [10.424, 8.464, 6.026], [8.403, 3.006, 20.956], [1.447, 2.603, 16.786], [1.502, 2.534, 20.868], [8.191, 6.817, 19.109], [10.134, 1.396, 22.748], [2.882, 4.042, 20.486], [4.929, 8.029, 20.89], [1.351, 6.552, 17.66], [4.823, 1.567, 18.995], [10.291, 3.744, 20.444], [10.047, 9.326, 20.454], [6.588, 9.377, 20.372], [6.634, 5.175, 24.136], [1.246, 4.326, 18.97], [4.885, 9.127, 24.5], [4.842, 2.993, 20.813], [4.886, 7.759, 23.03], [3.138, 0.454, 18.915], [3.13, 3.924, 22.55], [6.634, 6.642, 22.742], [10.137, 3.924, 22.553], [10.134, 5.173, 24.139], [3.132, 1.395, 22.745], [10.295, 6.745, 16.416], [4.881, 3.877, 24.501], [1.387, 9.123, 24.502], [6.251, 0.066, 18.275], [10.133, 6.643, 22.746], [4.997, 0.144, 20.54], [1.386, 3.876, 24.513], [1.383, 1.066, 24.563], [8.384, 1.07, 24.562], [1.109, 10.473, 20.13], [8.38, 6.321, 24.56], [6.641, 3.922, 22.553], [4.885, 1.068, 24.555], [3.4, 5.682, 19.52], [4.884, 2.508, 23.029], [6.641, 9.172, 22.547], [1.49, 1.609, 18.742], [1.383, 7.758, 23.027], [1.383, 6.32, 24.56], [8.385, 7.76, 23.028], [0.973, 6.443, 19.63], [4.365, 6.348, 17.115], [10.023, 7.913, 19.048], [1.328, 5.195, 21.187], [1.432, 8.016, 20.888], [10.134, 10.42, 24.133], [3.1, 9.495, 20.332], [10.1, 2.251, 19.064], [8.611, 6.368, 17.248], [3.136, 6.644, 22.746], [6.636, 10.423, 24.132], [10.136, 9.172, 22.546], [8.256, 7.993, 20.931], [6.674, 3.823, 20.431], [9.532, 5.502, 19.879], [1.383, 2.511, 23.036], [8.386, 2.512, 23.034], [3.133, 10.42, 24.132], [8.389, 3.878, 24.511], [2.204, 9.453, 15.909], [1.166, 5.441, 12.882], [3.133, 5.172, 24.137], [6.638, 1.394, 22.742], [6.601, 8.07, 18.826], [4.886, 6.32, 24.563], [8.387, 9.126, 24.503], [4.81, 6.989, 18.944], [3.133, 9.172, 22.545], [3.403, 8.353, 18.814], [0.258, 3.158, 15.999], [0.527, 0.251, 17.393], [8.405, 10.388, 19.936], [2.358, 1.119, 13.578], [3.987, 7.868, 15.558], [0.461, 2.761, 14.482], [3.292, 2.955, 18.704], [2.671, 4.8, 17.259], [5.394, 9.545, 16.064], [6.657, 2.631, 18.866], [9.35, 2.705, 16.336], [0.794, 9.887, 16.138], [8.097, 3.28, 14.17], [5.9, 0.301, 16.707], [0.26, 0.217, 14.89], [1.291, 7.991, 13.116], [1.054, 6.635, 13.845], [4.844, 1.411, 16.897], [6.541, 5.596, 19.613], [7.207, 0.868, 16.157], [0.402, 4.668, 16.085], [10.304, 8.732, 16.24], [2.042, 6.544, 15.002], [8.348, 1.337, 18.097]]}, "run_times": ["melt and quench of 2 cells with the learned potential PET-MAD, 64 runs (168 atoms): 2,026 to 5,715 s each on 4 vCPUs (AMD EPYC, Intel Xeon).", "r²SCAN relaxation in VASP, 127 runs (168 atoms): 1,042 to 12,945 s each on 16 vCPUs (AMD EPYC, Intel Xeon).", "HSE06 single point in VASP, 4 runs (168 atoms): 2,112 to 3,821 s each on 16 vCPUs (AMD EPYC)."]}